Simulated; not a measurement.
{"subject": "A step of wet etching: the Si–Sn bond of SiF₃–SnH₃, attacked in water by HF₂⁻, with 3 further water molecules", "context": "The cluster is a free molecule that stands for one site of SiGeSn, with no lattice to hold it. The etchant is met in buffered and dilute HF. Clusters and etchants are crossed systematically, so this needn't be a workable etch, and one step's rate isn't a film's etch rate.", "cluster_smiles": "F[Si:1](F)(F)[SnH3:2]", "etchant_smiles": "[F-:3].F", "numbered_atoms": "1 is the centre, 2 leaves it, and 3 or an atom like it attacks. Protons on N, O, S and halogens are free to move, so the names are of the starting forms.", "total_charge": -1, "method": {"search": "A learned potential (OrbMol-v2), with a correction for the solvent that we fitted to DFT, searched at random for the complexes, intermediates and saddles, with protons passing directly or by way of the other molecules. It kept only paths on which the named etchant breaks the named bond, though a water may bind the centre too, and which leave the cluster's other bonds whole. So an attack by another of the molecules, on another bond or on a capping group may be faster. Most of that search ran on a quicker network that we taught to copy the potential, which then refined the lowest. All structures are closed shells, so no path by way of radicals, or of the solid's own electrons and holes, was searched.", "structures_and_vibrations": "B3LYP-D4 in PySCF, in a C-PCM continuum of water with SMD's radii (but at least 2 Å for metals), then converged the lowest candidates, followed each saddle downhill to both its ends by relaxations in short steps, and gave the vibrations, by differences of its forces. Its basis is def2-SVP on H to F, and def2-TZVP on heavier atoms without the main groups' f functions, with diffuse functions on N, chalcogens and halogens. Every structure, vibration and energy here is from DFT or beyond. ", "energies": "Final energies are single points by PySCF, in the def2-TZVPD basis with density fitting, in SMD's continuum of water at 25 °C, with SMD18's radii for Br and I and at least 2 Å for each metal. Elements past Kr have def2's scalar-relativistic core potentials, and there is no other relativity, no spin–orbit coupling and no counterpoise correction. The second continuum is C-PCM, with 1.2 times the van der Waals radii (1.32 Å for H, and at least 2.4 Å for metals) and no surface tensions. The values in a vacuum are on the same structures. There most ions with two or more negative charges don't bind their last electrons, which only the basis holds in. CCSD(T) is a composite estimate of its basis limit in a vacuum, with ωB97M-V's solvation energy added: Hartree–Fock in quadruple zeta, MP2's correlation extrapolated from triple and quadruple zeta (both by PySCF), and Psi4's DLPNO-CCSD(T) less its local MP2 in triple zeta, with its normal cut-offs, but for a tight one on pairs and looser ones on triples. The bases are jun-cc-pV(n+d)Z for H, B to F and Al to Cl, cc-pwCVnZ for the d block, and aug-cc-pwCVnZ less its highest diffuse shell for the heavier p block, with core potentials from Cu on. The d block's outer cores and the heavier p block's d shells are correlated, and other cores are frozen. On 14 small reactions of ours, the local approximation was 0.014 eV (0.6% of their mean size) from canonical CCSD(T) on average, and at most 0.04 eV (3%), and bound every complex a little too weakly.", "charges_and_bond_orders": "Charges, Wiberg's bond orders (both in intrinsic atomic orbitals) and frontier levels are ωB97M-V's in SMD. Atoms are numbered by their lines in that point's own structure, and angles are in degrees.", "free_energies": "A free energy adds to each method's energy the zero-point and thermal terms of a rigid rotor and harmonic oscillator, with Grimme's free-rotor entropy for soft modes, at 1 mol/L. Each state is the lowest arrangement that was found for it, with no symmetry number or entropy of conformers, so values are for one bond. Changes of conformer and of hydrogen bonds, the moves of protons away from an intermediate's centre or within the reactants' and products' complexes, and a metal's uptake of water are all taken to be fast.", "barriers_and_rates": "The barrier is the largest rise in free energy along the path, from the separate reactants, their complex, or any intermediate that is reached before that rise's top. B3LYP-D4, with estimated thermal terms, judges which minima off the path are so reached. But where such a minimum seemed deep enough to raise the barrier, and its way in lay within about 30 kJ/mol of that top, ωB97M-V at 25 °C settles it for all methods. Every method's barrier is along the path that is lowest by ωB97M-V, which needn't be its own lowest. Rates are Eyring's, with no tunnelling or recrossing. The continuum is that of pure water at 25 °C at every temperature, which is a rough stand-in for a hot or concentrated bath, and its own entropy is counted in the energy. Bringing molecules together costs a gas's entropy here, so a barrier from the separate reactants probably grows too fast with temperature, by roughly 15 kJ/mol in 100 K, and these rates give no reliable activation energy."}, "known_errors": "These calculations missed their check against measurements, in every method. On 31 measured rates of molecules in water, ωB97M-V's barriers are 13 kJ/mol (17%) off on average, which is over a hundredfold in rate. It orders 49 of 53 clearly different pairs of molecules' rates rightly, but its differences are about as far off as the measured ones are large. Against 19 etch rates of Si, Ge and their compounds, each taken as one site's barrier, it's 27 kJ/mol (30%) off, and orders only 16 of 21 clear pairs rightly, so it doesn't predict selectivities. Its 22 activation energies are 30 kJ/mol (51%) too low on average. No molecule tested an oxidation, fluoride's attack on Si, or any bond of Si or Ge but Si–O, and nothing tested HfO₂, ZrO₂, a low-k film or any III–V compound but AlN. In our own tests, three new searches in place of the one, with an earlier and less thorough way of following them up, moved 102 barriers by 4 kJ/mol (6%) on average, 13 of them by over 10, and by at most 26. Converging and vibrating the structures again in a triple-zeta basis on every atom moved 21 smaller cases' barriers by 1.2 kJ/mol (1.4%) on average, and by at most 4. The forces leave out the grid's response. Adding it, on a finer grid, moved 34 structures' free energies by 0.3 kJ/mol on average (0.4% of a typical barrier), and by at most 3.", "separate_reactants": {"about": "The zero of every level is the cluster alone at 1 mol/L, and the etchant together with its waters at 1 mol/L, each in the continuum. The etchant's waters are arranged as in a further search, for forms with fewer hydrogen bonds, whose softer vibrations lower the free energy. ", "cluster": {"centre": "Si2", "centre's_charge": 1.6, "centre's_neighbours": [{"atoms": "Si2–Sn5", "group": "SnH₃, which leaves", "length_ang": 2.579, "bond_order": 0.9, "charge": 0.53}, {"atoms": "Si2–F1", "group": "F", "length_ang": 1.61, "bond_order": 0.64, "charge": -0.58, "hydrogen_bonds_accepted": 0, "angle_from_the_leaving_atom": 114}, {"atoms": "Si2–F3", "group": "F", "length_ang": 1.61, "bond_order": 0.64, "charge": -0.58, "hydrogen_bonds_accepted": 0, "angle_from_the_leaving_atom": 114}, {"atoms": "Si2–F4", "group": "F", "length_ang": 1.61, "bond_order": 0.64, "charge": -0.58, "hydrogen_bonds_accepted": 0, "angle_from_the_leaving_atom": 114}], "highest_filled_eV": -10.569, "lowest_empty_eV": 0.717}, "etchant_with_its_waters": {"molecules": "HF₂⁻ + 3 H₂O", "highest_filled_eV": -11.33, "imaginary_modes_counted_as_real_per_cm": ["52i"]}}, "mechanism": "associative: the centre takes a new group, and the bond breaks afterwards", "lowest_path_found": [{"point": "the reactants' complex", "molecules": "SiSnH₃F₃ + HF₂⁻ + 3 H₂O", "free_energy_at_25_C_kJ_per_mol": {"ωB97M-V": 27.0, "PBE0-D3(BJ)": 34.6, "r²SCAN-D4": 24.7, "LC-ωPBE-D3(BJ)": 33.5, "ωB97M-V in C-PCM": 21.8}, "energy_without_thermal_terms_by_ωB97M-V_kJ_per_mol": -34.2, "centre": "Si2", "centre's_charge": 1.57, "centre's_neighbours": [{"atoms": "Si2–Sn5", "group": "SnH₃, which leaves", "length_ang": 2.555, "bond_order": 0.91, "charge": 0.51}, {"atoms": "Si2–F1", "group": "F", "length_ang": 1.611, "bond_order": 0.63, "charge": -0.58, "hydrogen_bonds_accepted": 0, "angle_from_the_leaving_atom": 122}, {"atoms": "Si2–F3", "group": "F", "length_ang": 1.615, "bond_order": 0.63, "charge": -0.58, "hydrogen_bonds_accepted": 0, "angle_from_the_leaving_atom": 116}, {"atoms": "Si2–F4", "group": "F", "length_ang": 1.629, "bond_order": 0.6, "charge": -0.6, "hydrogen_bonds_accepted": 0, "angle_from_the_leaving_atom": 109}], "imaginary_modes_counted_as_real_per_cm": ["4i"]}, {"point": "held point 1", "what": "No lower saddle was found for this part, in which Si2–F7 forms. In its place this is the structure relaxed with Si2–F7 held apart, from which DFT falls to the bonded side when it's let go.", "force_left_on_that_bond_eV_per_ang": 0.1, "free_energy_at_25_C_kJ_per_mol": {"ωB97M-V": 34.6, "PBE0-D3(BJ)": 34.5, "r²SCAN-D4": 29.6, "LC-ωPBE-D3(BJ)": 36.5, "ωB97M-V in C-PCM": 34.2}, "energy_without_thermal_terms_by_ωB97M-V_kJ_per_mol": -28.3, "centre": "Si2", "centre's_charge": 1.6, "centre's_neighbours": [{"atoms": "Si2–Sn5", "group": "SnH₃, which leaves", "length_ang": 2.576, "bond_order": 0.9, "charge": 0.5}, {"atoms": "Si2–F1", "group": "F", "length_ang": 1.613, "bond_order": 0.64, "charge": -0.58, "hydrogen_bonds_accepted": 0, "angle_from_the_leaving_atom": 113}, {"atoms": "Si2–F3", "group": "F", "length_ang": 1.609, "bond_order": 0.64, "charge": -0.58, "hydrogen_bonds_accepted": 0, "angle_from_the_leaving_atom": 116}, {"atoms": "Si2–F4", "group": "F", "length_ang": 1.609, "bond_order": 0.64, "charge": -0.58, "hydrogen_bonds_accepted": 0, "angle_from_the_leaving_atom": 115}, {"atoms": "Si2–F7", "group": "F", "length_ang": 3.277, "bond_order": 0, "charge": -0.62, "hydrogen_bonds_accepted": 2, "angle_from_the_leaving_atom": 68}]}, {"point": "intermediate 1", "what": "an adduct", "molecules": "SiSnH₃F₄⁻ + HF + 3 H₂O", "free_energy_at_25_C_kJ_per_mol": {"ωB97M-V": -1.4, "PBE0-D3(BJ)": -0.4, "r²SCAN-D4": -7.0, "LC-ωPBE-D3(BJ)": 3.2, "ωB97M-V in C-PCM": -11.1}, "energy_without_thermal_terms_by_ωB97M-V_kJ_per_mol": -76.1, "centre": "Si2", "centre's_charge": 1.64, "centre's_neighbours": [{"atoms": "Si2–Sn5", "group": "SnH₃, which leaves", "length_ang": 2.583, "bond_order": 0.88, "charge": 0.37}, {"atoms": "Si2–F1", "group": "F", "length_ang": 1.732, "bond_order": 0.47, "charge": -0.62, "hydrogen_bonds_accepted": 1, "angle_from_the_leaving_atom": 91}, {"atoms": "Si2–F3", "group": "F", "length_ang": 1.658, "bond_order": 0.57, "charge": -0.59, "hydrogen_bonds_accepted": 1, "angle_from_the_leaving_atom": 125}, {"atoms": "Si2–F4", "group": "F", "length_ang": 1.641, "bond_order": 0.6, "charge": -0.6, "hydrogen_bonds_accepted": 0, "angle_from_the_leaving_atom": 124}, {"atoms": "Si2–F7", "group": "F", "length_ang": 1.703, "bond_order": 0.51, "charge": -0.64, "hydrogen_bonds_accepted": 0, "angle_from_the_leaving_atom": 90}], "imaginary_modes_counted_as_real_per_cm": ["8i"]}, {"point": "saddle 1", "what": "Between the two ends of its descents, Si2–F6 forms and H14 moves from F6 to O8.", "unstable_mode_per_cm": "137i", "that_mode_mostly_changes": ["Si2–F6", "O8–H14", "F6–H14"], "free_energy_at_25_C_kJ_per_mol": {"ωB97M-V": 11.0, "PBE0-D3(BJ)": 18.1, "r²SCAN-D4": -0.4, "LC-ωPBE-D3(BJ)": 23.1, "ωB97M-V in C-PCM": 2.4}, "energy_without_thermal_terms_by_ωB97M-V_kJ_per_mol": -66.2, "centre": "Si2", "centre's_charge": 1.66, "centre's_neighbours": [{"atoms": "Si2–Sn5", "group": "SnH₃, which leaves", "length_ang": 2.603, "bond_order": 0.84, "charge": 0.34}, {"atoms": "Si2–F1", "group": "F", "length_ang": 1.68, "bond_order": 0.54, "charge": -0.59, "hydrogen_bonds_accepted": 1, "angle_from_the_leaving_atom": 158}, {"atoms": "Si2–F3", "group": "F", "length_ang": 1.688, "bond_order": 0.52, "charge": -0.63, "hydrogen_bonds_accepted": 0, "angle_from_the_leaving_atom": 91}, {"atoms": "Si2–F4", "group": "F", "length_ang": 1.654, "bond_order": 0.56, "charge": -0.62, "hydrogen_bonds_accepted": 0, "angle_from_the_leaving_atom": 104}, {"atoms": "Si2–F6", "group": "FH", "length_ang": 2.395, "bond_order": 0.14, "charge": -0.57, "hydrogen_bonds_accepted": 0, "angle_from_the_leaving_atom": 78}, {"atoms": "Si2–F7", "group": "F", "length_ang": 1.72, "bond_order": 0.48, "charge": -0.61, "hydrogen_bonds_accepted": 1, "angle_from_the_leaving_atom": 89}], "other_changing_bonds": [{"atoms": "F6–H14", "length_ang": 1.103, "bond_order": 0.45}, {"atoms": "O8–H14", "length_ang": 1.256, "bond_order": 0.38}]}, {"point": "intermediate 2", "what": "an adduct", "molecules": "SiSnH₃F₅²⁻ + H₃O⁺ + 2 H₂O", "free_energy_at_25_C_kJ_per_mol": {"ωB97M-V": -9.1, "PBE0-D3(BJ)": -2.0, "r²SCAN-D4": -23.5, "LC-ωPBE-D3(BJ)": 5.7, "ωB97M-V in C-PCM": -12.9}, "energy_without_thermal_terms_by_ωB97M-V_kJ_per_mol": -95.8, "centre": "Si2", "centre's_charge": 1.74, "centre's_neighbours": [{"atoms": "Si2–Sn5", "group": "SnH₃, which leaves", "length_ang": 2.677, "bond_order": 0.72, "charge": 0.2}, {"atoms": "Si2–F1", "group": "F", "length_ang": 1.715, "bond_order": 0.49, "charge": -0.61, "hydrogen_bonds_accepted": 1, "angle_from_the_leaving_atom": 176}, {"atoms": "Si2–F3", "group": "F", "length_ang": 1.698, "bond_order": 0.51, "charge": -0.65, "hydrogen_bonds_accepted": 0, "angle_from_the_leaving_atom": 91}, {"atoms": "Si2–F4", "group": "F", "length_ang": 1.697, "bond_order": 0.51, "charge": -0.65, "hydrogen_bonds_accepted": 0, "angle_from_the_leaving_atom": 92}, {"atoms": "Si2–F6", "group": "F", "length_ang": 1.763, "bond_order": 0.44, "charge": -0.6, "hydrogen_bonds_accepted": 1, "angle_from_the_leaving_atom": 88}, {"atoms": "Si2–F7", "group": "F", "length_ang": 1.734, "bond_order": 0.46, "charge": -0.62, "hydrogen_bonds_accepted": 1, "angle_from_the_leaving_atom": 89}]}, {"point": "saddle 2", "what": "Between the two ends of its descents, Si2–Sn5 breaks.", "unstable_mode_per_cm": "36i", "that_mode_mostly_changes": ["Si2–Sn5"], "free_energy_at_25_C_kJ_per_mol": {"ωB97M-V": 0.1, "PBE0-D3(BJ)": 2.2, "r²SCAN-D4": -19.4, "LC-ωPBE-D3(BJ)": 27.8, "ωB97M-V in C-PCM": -0.5}, "energy_without_thermal_terms_by_ωB97M-V_kJ_per_mol": -84.8, "centre": "Si2", "centre's_charge": 2.03, "centre's_neighbours": [{"atoms": "Si2–Sn5", "group": "SnH₃, which leaves", "length_ang": 3.454, "bond_order": 0.18, "charge": -0.12}, {"atoms": "Si2–F1", "group": "F", "length_ang": 1.681, "bond_order": 0.53, "charge": -0.6, "hydrogen_bonds_accepted": 1, "angle_from_the_leaving_atom": 79}, {"atoms": "Si2–F3", "group": "F", "length_ang": 1.632, "bond_order": 0.58, "charge": -0.61, "hydrogen_bonds_accepted": 0, "angle_from_the_leaving_atom": 177}, {"atoms": "Si2–F4", "group": "F", "length_ang": 1.657, "bond_order": 0.56, "charge": -0.62, "hydrogen_bonds_accepted": 0, "angle_from_the_leaving_atom": 82}, {"atoms": "Si2–F6", "group": "F", "length_ang": 1.681, "bond_order": 0.53, "charge": -0.6, "hydrogen_bonds_accepted": 1, "angle_from_the_leaving_atom": 80}, {"atoms": "Si2–F7", "group": "F", "length_ang": 1.658, "bond_order": 0.56, "charge": -0.62, "hydrogen_bonds_accepted": 0, "angle_from_the_leaving_atom": 83}]}, {"point": "intermediate 3", "what": "an intermediate with the bond broken and a new group on the centre", "molecules": "SiF₅⁻ + SnH₃⁻ + H₃O⁺ + 2 H₂O", "free_energy_at_25_C_kJ_per_mol": {"ωB97M-V": -14.5, "PBE0-D3(BJ)": -14.7, "r²SCAN-D4": -37.3, "LC-ωPBE-D3(BJ)": 14.6, "ωB97M-V in C-PCM": -16.5}, "energy_without_thermal_terms_by_ωB97M-V_kJ_per_mol": -95.3, "centre": "Si2", "centre's_charge": 2.1, "centre's_neighbours": [{"atoms": "Si2–Sn5", "group": "SnH₃, which leaves", "length_ang": 4.902, "bond_order": 0, "charge": -0.16}, {"atoms": "Si2–F1", "group": "F", "length_ang": 1.632, "bond_order": 0.59, "charge": -0.59, "hydrogen_bonds_accepted": 1, "angle_from_the_leaving_atom": 60}, {"atoms": "Si2–F3", "group": "F", "length_ang": 1.623, "bond_order": 0.61, "charge": -0.59, "hydrogen_bonds_accepted": 0, "angle_from_the_leaving_atom": 165}, {"atoms": "Si2–F4", "group": "F", "length_ang": 1.705, "bond_order": 0.51, "charge": -0.6, "hydrogen_bonds_accepted": 1, "angle_from_the_leaving_atom": 106}, {"atoms": "Si2–F6", "group": "F", "length_ang": 1.665, "bond_order": 0.56, "charge": -0.63, "hydrogen_bonds_accepted": 0, "angle_from_the_leaving_atom": 74}, {"atoms": "Si2–F7", "group": "F", "length_ang": 1.633, "bond_order": 0.59, "charge": -0.59, "hydrogen_bonds_accepted": 1, "angle_from_the_leaving_atom": 64}]}, {"point": "saddle 3", "what": "Between the two ends of its descents, H14 moves from O8 to Sn5.", "unstable_mode_per_cm": "1313i", "that_mode_mostly_changes": ["O8–H14", "Sn5–H14"], "free_energy_at_25_C_kJ_per_mol": {"ωB97M-V": -14.1, "PBE0-D3(BJ)": -11.1, "r²SCAN-D4": -36.4, "LC-ωPBE-D3(BJ)": 5.0, "ωB97M-V in C-PCM": -27.9}, "energy_without_thermal_terms_by_ωB97M-V_kJ_per_mol": -78.3, "centre": "Si2", "centre's_charge": 2.1, "centre's_neighbours": [{"atoms": "Si2–Sn5", "group": "SnH₄, which leaves", "length_ang": 4.433, "bond_order": 0, "charge": 0.11}, {"atoms": "Si2–F1", "group": "F", "length_ang": 1.627, "bond_order": 0.61, "charge": -0.6, "hydrogen_bonds_accepted": 0, "angle_from_the_leaving_atom": 170}, {"atoms": "Si2–F3", "group": "F", "length_ang": 1.639, "bond_order": 0.58, "charge": -0.58, "hydrogen_bonds_accepted": 1, "angle_from_the_leaving_atom": 70}, {"atoms": "Si2–F4", "group": "F", "length_ang": 1.626, "bond_order": 0.61, "charge": -0.59, "hydrogen_bonds_accepted": 0, "angle_from_the_leaving_atom": 51}, {"atoms": "Si2–F6", "group": "F", "length_ang": 1.694, "bond_order": 0.52, "charge": -0.61, "hydrogen_bonds_accepted": 1, "angle_from_the_leaving_atom": 95}, {"atoms": "Si2–F7", "group": "F", "length_ang": 1.668, "bond_order": 0.55, "charge": -0.64, "hydrogen_bonds_accepted": 0, "angle_from_the_leaving_atom": 84}], "other_changing_bonds": [{"atoms": "Sn5–H14", "length_ang": 1.977, "bond_order": 0.59}, {"atoms": "O8–H14", "length_ang": 1.277, "bond_order": 0.35}]}, {"point": "the products' complex", "molecules": "SiH₂OF₅⁻ + SnH₄ + 2 H₂O", "free_energy_at_25_C_kJ_per_mol": {"ωB97M-V": -126.9, "PBE0-D3(BJ)": -102.5, "r²SCAN-D4": -129.5, "LC-ωPBE-D3(BJ)": -113.3, "ωB97M-V in C-PCM": -128.8}, "energy_without_thermal_terms_by_ωB97M-V_kJ_per_mol": -205.1, "centre": "Si2", "centre's_charge": 2.01, "centre's_neighbours": [{"atoms": "Si2–Sn5", "group": "SnH₄, which leaves", "length_ang": 4.735, "bond_order": 0, "charge": 0.65}, {"atoms": "Si2–F1", "group": "F", "length_ang": 1.685, "bond_order": 0.52, "charge": -0.65, "hydrogen_bonds_accepted": 0}, {"atoms": "Si2–F3", "group": "F", "length_ang": 1.687, "bond_order": 0.52, "charge": -0.65, "hydrogen_bonds_accepted": 0}, {"atoms": "Si2–F4", "group": "F", "length_ang": 1.719, "bond_order": 0.48, "charge": -0.61, "hydrogen_bonds_accepted": 1}, {"atoms": "Si2–F6", "group": "F", "length_ang": 1.677, "bond_order": 0.54, "charge": -0.64, "hydrogen_bonds_accepted": 0}, {"atoms": "Si2–F7", "group": "F", "length_ang": 1.687, "bond_order": 0.52, "charge": -0.65, "hydrogen_bonds_accepted": 0}, {"atoms": "Si2–O10", "group": "OH₂", "length_ang": 1.911, "bond_order": 0.38, "charge": -0.69, "hydrogen_bonds_accepted": 0}], "imaginary_modes_counted_as_real_per_cm": ["21i"]}], "barrier": {"at_25_C_kJ_per_mol": {"ωB97M-V": 34.6, "PBE0-D3(BJ)": 34.6, "r²SCAN-D4": 29.6, "LC-ωPBE-D3(BJ)": 36.5, "ωB97M-V in C-PCM": 34.2}, "range_over_the_methods_kJ_per_mol": 6.9, "that_range_as_percent_of_ωB97M-V's_barrier": 20, "by_ωB97M-V_it_runs": "from the separate reactants to held point 1", "its_parts_by_ωB97M-V_kJ_per_mol": {"energy_in_a_vacuum": -55.2, "the_continuum": 26.8, "zero_point_energy": 4.6, "thermal_enthalpy": -2.6, "minus_T_times_entropy": 60.8}, "the_same_rise_by_the_structures'_B3LYP-D4_kJ_per_mol": 37.8}, "rates": [{"celsius": 25, "barrier_by_ωB97M-V_kJ_per_mol": 34.6, "log10_of_the_rate_per_second_with_1_mol_per_L_of_etchant": {"ωB97M-V": 6.7, "PBE0-D3(BJ)": 6.7, "r²SCAN-D4": 7.6, "LC-ωPBE-D3(BJ)": 6.4, "ωB97M-V in C-PCM": 6.8}, "log10_of_the_dilute_rate_constant_from_the_separate_reactants_by_ωB97M-V_L_per_mol_s": 6.7}, {"celsius": 80, "barrier_by_ωB97M-V_kJ_per_mol": 45.7, "log10_of_the_rate_per_second_with_1_mol_per_L_of_etchant": {"ωB97M-V": 6.1, "PBE0-D3(BJ)": 6.1, "r²SCAN-D4": 6.8, "LC-ωPBE-D3(BJ)": 5.8, "ωB97M-V in C-PCM": 6.2}}], "another_path": {"mechanism": "associative: the centre takes a new group, and the bond breaks afterwards", "points": ["the reactants' complex", "held point 1", "intermediate 1", {"point": "saddle 4", "what": "Between the two ends of its descents, Si2–O9 forms.", "unstable_mode_per_cm": "59i", "that_mode_mostly_changes": ["Si2–O9"], "free_energy_at_25_C_kJ_per_mol": {"ωB97M-V": 14.6, "PBE0-D3(BJ)": 21.6, "r²SCAN-D4": 7.8, "LC-ωPBE-D3(BJ)": 25.0, "ωB97M-V in C-PCM": 2.5}, "energy_without_thermal_terms_by_ωB97M-V_kJ_per_mol": -58.1, "centre": "Si2", "centre's_charge": 1.65, "centre's_neighbours": [{"atoms": "Si2–Sn5", "group": "SnH₃, which leaves", "length_ang": 2.597, "bond_order": 0.85, "charge": 0.36}, {"atoms": "Si2–F1", "group": "F", "length_ang": 1.65, "bond_order": 0.57, "charge": -0.62, "hydrogen_bonds_accepted": 0, "angle_from_the_leaving_atom": 107}, {"atoms": "Si2–F3", "group": "F", "length_ang": 1.695, "bond_order": 0.52, "charge": -0.64, "hydrogen_bonds_accepted": 0, "angle_from_the_leaving_atom": 90}, {"atoms": "Si2–F4", "group": "F", "length_ang": 1.732, "bond_order": 0.47, "charge": -0.61, "hydrogen_bonds_accepted": 1, "angle_from_the_leaving_atom": 88}, {"atoms": "Si2–F6", "group": "F", "length_ang": 1.656, "bond_order": 0.57, "charge": -0.61, "hydrogen_bonds_accepted": 0, "angle_from_the_leaving_atom": 152}, {"atoms": "Si2–O9", "group": "OH₂", "length_ang": 2.732, "bond_order": 0.1, "charge": -0.78, "hydrogen_bonds_accepted": 0, "angle_from_the_leaving_atom": 78}]}, {"point": "intermediate 4", "what": "an adduct", "molecules": "SiSnH₅OF₄⁻ + HF + 2 H₂O", "free_energy_at_25_C_kJ_per_mol": {"ωB97M-V": 1.8, "PBE0-D3(BJ)": 8.2, "r²SCAN-D4": -8.6, "LC-ωPBE-D3(BJ)": 10.9, "ωB97M-V in C-PCM": -10.7}, "energy_without_thermal_terms_by_ωB97M-V_kJ_per_mol": -76.6, "centre": "Si2", "centre's_charge": 1.68, "centre's_neighbours": [{"atoms": "Si2–Sn5", "group": "SnH₃, which leaves", "length_ang": 2.64, "bond_order": 0.77, "charge": 0.26}, {"atoms": "Si2–F1", "group": "F", "length_ang": 1.696, "bond_order": 0.51, "charge": -0.64, "hydrogen_bonds_accepted": 0, "angle_from_the_leaving_atom": 93}, {"atoms": "Si2–F3", "group": "F", "length_ang": 1.698, "bond_order": 0.51, "charge": -0.64, "hydrogen_bonds_accepted": 0, "angle_from_the_leaving_atom": 95}, {"atoms": "Si2–F4", "group": "F", "length_ang": 1.695, "bond_order": 0.5, "charge": -0.64, "hydrogen_bonds_accepted": 0, "angle_from_the_leaving_atom": 93}, {"atoms": "Si2–F6", "group": "F", "length_ang": 1.742, "bond_order": 0.45, "charge": -0.61, "hydrogen_bonds_accepted": 1, "angle_from_the_leaving_atom": 91}, {"atoms": "Si2–O8", "group": "OH₂", "length_ang": 1.901, "bond_order": 0.4, "charge": -0.69, "hydrogen_bonds_accepted": 0, "angle_from_the_leaving_atom": 178}]}, {"point": "saddle 5", "what": "Between the two ends of its descents, Si2–Sn5 breaks.", "unstable_mode_per_cm": "46i", "that_mode_mostly_changes": ["Si2–Sn5"], "free_energy_at_25_C_kJ_per_mol": {"ωB97M-V": 16.7, "PBE0-D3(BJ)": 17.6, "r²SCAN-D4": -1.9, "LC-ωPBE-D3(BJ)": 40.9, "ωB97M-V in C-PCM": 8.0}, "energy_without_thermal_terms_by_ωB97M-V_kJ_per_mol": -61.9, "centre": "Si2", "centre's_charge": 2.01, "centre's_neighbours": [{"atoms": "Si2–Sn5", "group": "SnH₃, which leaves", "length_ang": 3.4, "bond_order": 0.19, "charge": -0.09}, {"atoms": "Si2–F1", "group": "F", "length_ang": 1.653, "bond_order": 0.57, "charge": -0.61, "hydrogen_bonds_accepted": 0, "angle_from_the_leaving_atom": 85}, {"atoms": "Si2–F3", "group": "F", "length_ang": 1.63, "bond_order": 0.58, "charge": -0.61, "hydrogen_bonds_accepted": 0, "angle_from_the_leaving_atom": 175}, {"atoms": "Si2–F4", "group": "F", "length_ang": 1.652, "bond_order": 0.56, "charge": -0.61, "hydrogen_bonds_accepted": 0, "angle_from_the_leaving_atom": 82}, {"atoms": "Si2–F6", "group": "F", "length_ang": 1.651, "bond_order": 0.56, "charge": -0.61, "hydrogen_bonds_accepted": 0, "angle_from_the_leaving_atom": 79}, {"atoms": "Si2–O8", "group": "OH₂", "length_ang": 1.799, "bond_order": 0.48, "charge": -0.71, "hydrogen_bonds_accepted": 0, "angle_from_the_leaving_atom": 78}]}, {"point": "intermediate 5", "what": "an intermediate with the bond broken and a new group on the centre", "molecules": "SiH₂OF₄ + SnH₃⁻ + HF + 2 H₂O", "free_energy_at_25_C_kJ_per_mol": {"ωB97M-V": 4.5, "PBE0-D3(BJ)": 1.6, "r²SCAN-D4": -19.1, "LC-ωPBE-D3(BJ)": 24.7, "ωB97M-V in C-PCM": -5.8}, "energy_without_thermal_terms_by_ωB97M-V_kJ_per_mol": -65.7, "centre": "Si2", "centre's_charge": 2.08, "centre's_neighbours": [{"atoms": "Si2–Sn5", "group": "SnH₃, which leaves", "length_ang": 4.501, "bond_order": 0, "charge": -0.17}, {"atoms": "Si2–F1", "group": "F", "length_ang": 1.626, "bond_order": 0.61, "charge": -0.6, "hydrogen_bonds_accepted": 0, "angle_from_the_leaving_atom": 168}, {"atoms": "Si2–F3", "group": "F", "length_ang": 1.626, "bond_order": 0.61, "charge": -0.59, "hydrogen_bonds_accepted": 0, "angle_from_the_leaving_atom": 63}, {"atoms": "Si2–F4", "group": "F", "length_ang": 1.67, "bond_order": 0.54, "charge": -0.64, "hydrogen_bonds_accepted": 0, "angle_from_the_leaving_atom": 101}, {"atoms": "Si2–F6", "group": "F", "length_ang": 1.668, "bond_order": 0.54, "charge": -0.64, "hydrogen_bonds_accepted": 0, "angle_from_the_leaving_atom": 76}, {"atoms": "Si2–O8", "group": "OH₂", "length_ang": 1.717, "bond_order": 0.57, "charge": -0.73, "hydrogen_bonds_accepted": 0, "angle_from_the_leaving_atom": 62}]}, {"point": "saddle 6", "what": "Between the two ends of its descents, H14 moves from O8 to F7, H16 moves from F7 to O9 and H17 moves from O9 to Sn5.", "unstable_mode_per_cm": "1220i", "that_mode_mostly_changes": ["O9–H17", "Sn5–H17"], "free_energy_at_25_C_kJ_per_mol": {"ωB97M-V": 10.0, "PBE0-D3(BJ)": 7.9, "r²SCAN-D4": -15.9, "LC-ωPBE-D3(BJ)": 24.7, "ωB97M-V in C-PCM": 0.3}, "energy_without_thermal_terms_by_ωB97M-V_kJ_per_mol": -52.5, "centre": "Si2", "centre's_charge": 2.06, "centre's_neighbours": [{"atoms": "Si2–Sn5", "group": "SnH₃, which leaves", "length_ang": 4.514, "bond_order": 0, "charge": 0.08}, {"atoms": "Si2–F1", "group": "F", "length_ang": 1.635, "bond_order": 0.6, "charge": -0.6, "hydrogen_bonds_accepted": 0, "angle_from_the_leaving_atom": 168}, {"atoms": "Si2–F3", "group": "F", "length_ang": 1.635, "bond_order": 0.6, "charge": -0.6, "hydrogen_bonds_accepted": 0, "angle_from_the_leaving_atom": 61}, {"atoms": "Si2–F4", "group": "F", "length_ang": 1.683, "bond_order": 0.53, "charge": -0.65, "hydrogen_bonds_accepted": 0, "angle_from_the_leaving_atom": 101}, {"atoms": "Si2–F6", "group": "F", "length_ang": 1.686, "bond_order": 0.53, "charge": -0.65, "hydrogen_bonds_accepted": 0, "angle_from_the_leaving_atom": 79}, {"atoms": "Si2–O8", "group": "OH", "length_ang": 1.676, "bond_order": 0.65, "charge": -0.83, "hydrogen_bonds_accepted": 1, "angle_from_the_leaving_atom": 62}], "other_changing_bonds": [{"atoms": "Sn5–H17", "length_ang": 2.037, "bond_order": 0.52}, {"atoms": "F7–H14", "length_ang": 1.055, "bond_order": 0.5}, {"atoms": "O8–H14", "length_ang": 1.318, "bond_order": 0.31}, {"atoms": "O9–H17", "length_ang": 1.216, "bond_order": 0.4}]}, "the products' complex"], "barrier_at_25_C_kJ_per_mol": {"ωB97M-V": 34.6, "PBE0-D3(BJ)": 34.6, "r²SCAN-D4": 29.6, "LC-ωPBE-D3(BJ)": 40.9, "ωB97M-V in C-PCM": 34.2}}, "ways_into_side_wells": [{"from": "the reactants' complex", "to": "an adduct", "point": "held point 2", "what": "No lower saddle was found for this part, in which Si2–O10 forms. In its place this is the structure relaxed with Si2–O10 held apart, from which DFT falls to the bonded side when it's let go.", "force_left_on_that_bond_eV_per_ang": 0.07, "free_energy_at_25_C_kJ_per_mol": {"ωB97M-V": 43.6, "PBE0-D3(BJ)": 43.5, "r²SCAN-D4": 38.3, "LC-ωPBE-D3(BJ)": 46.9, "ωB97M-V in C-PCM": 36.7}, "energy_without_thermal_terms_by_ωB97M-V_kJ_per_mol": -23.5, "centre": "Si2", "centre's_charge": 1.58, "centre's_neighbours": [{"atoms": "Si2–Sn5", "group": "SnH₃, which leaves", "length_ang": 2.575, "bond_order": 0.9, "charge": 0.53}, {"atoms": "Si2–F1", "group": "F", "length_ang": 1.607, "bond_order": 0.64, "charge": -0.58, "hydrogen_bonds_accepted": 0, "angle_from_the_leaving_atom": 116}, {"atoms": "Si2–F3", "group": "F", "length_ang": 1.612, "bond_order": 0.64, "charge": -0.58, "hydrogen_bonds_accepted": 0, "angle_from_the_leaving_atom": 113}, {"atoms": "Si2–F4", "group": "F", "length_ang": 1.613, "bond_order": 0.63, "charge": -0.57, "hydrogen_bonds_accepted": 0, "angle_from_the_leaving_atom": 115}, {"atoms": "Si2–O10", "group": "OH₂", "length_ang": 3.368, "bond_order": 0, "charge": -0.84, "hydrogen_bonds_accepted": 0, "angle_from_the_leaving_atom": 66}]}, {"from": "intermediate 3", "to": "an intermediate with the bond broken and a new group on the centre", "point": "saddle 7", "what": "Between the two ends of its descents, Si2–O10 forms.", "unstable_mode_per_cm": "73i", "that_mode_mostly_changes": ["Si2–O10"], "free_energy_at_25_C_kJ_per_mol": {"ωB97M-V": -1.9, "PBE0-D3(BJ)": 2.1, "r²SCAN-D4": -21.8, "LC-ωPBE-D3(BJ)": 25.1, "ωB97M-V in C-PCM": -8.8}, "energy_without_thermal_terms_by_ωB97M-V_kJ_per_mol": -80.8, "centre": "Si2", "centre's_charge": 2.09, "centre's_neighbours": [{"atoms": "Si2–Sn5", "group": "SnH₃, which leaves", "length_ang": 5.129, "bond_order": 0, "charge": -0.16}, {"atoms": "Si2–F1", "group": "F", "length_ang": 1.624, "bond_order": 0.6, "charge": -0.61, "hydrogen_bonds_accepted": 0, "angle_from_the_leaving_atom": 135}, {"atoms": "Si2–F3", "group": "F", "length_ang": 1.712, "bond_order": 0.5, "charge": -0.59, "hydrogen_bonds_accepted": 1, "angle_from_the_leaving_atom": 62}, {"atoms": "Si2–F4", "group": "F", "length_ang": 1.636, "bond_order": 0.59, "charge": -0.6, "hydrogen_bonds_accepted": 0, "angle_from_the_leaving_atom": 40}, {"atoms": "Si2–F6", "group": "F", "length_ang": 1.636, "bond_order": 0.59, "charge": -0.61, "hydrogen_bonds_accepted": 0, "angle_from_the_leaving_atom": 106}, {"atoms": "Si2–F7", "group": "F", "length_ang": 1.665, "bond_order": 0.56, "charge": -0.63, "hydrogen_bonds_accepted": 0, "angle_from_the_leaving_atom": 111}, {"atoms": "Si2–O10", "group": "OH₂", "length_ang": 3.003, "bond_order": 0.05, "charge": -0.73, "hydrogen_bonds_accepted": 1, "angle_from_the_leaving_atom": 47}]}, {"from": "intermediate 4", "to": "an adduct", "point": "saddle 8", "what": "Between the two ends of its descents, Si2–F7 breaks and H16 moves from F6 to F7.", "unstable_mode_per_cm": "86i", "that_mode_mostly_changes": ["Si2–F7"], "free_energy_at_25_C_kJ_per_mol": {"ωB97M-V": 41.4, "PBE0-D3(BJ)": 45.6, "r²SCAN-D4": 28.9, "LC-ωPBE-D3(BJ)": 46.7, "ωB97M-V in C-PCM": 28.7}, "energy_without_thermal_terms_by_ωB97M-V_kJ_per_mol": -29.1, "centre": "Si2", "centre's_charge": 1.62, "centre's_neighbours": [{"atoms": "Si2–Sn5", "group": "SnH₃, which leaves", "length_ang": 2.586, "bond_order": 0.86, "charge": 0.38}, {"atoms": "Si2–F1", "group": "F", "length_ang": 1.69, "bond_order": 0.51, "charge": -0.64, "hydrogen_bonds_accepted": 0, "angle_from_the_leaving_atom": 91}, {"atoms": "Si2–F3", "group": "F", "length_ang": 1.689, "bond_order": 0.51, "charge": -0.64, "hydrogen_bonds_accepted": 0, "angle_from_the_leaving_atom": 91}, {"atoms": "Si2–F4", "group": "F", "length_ang": 1.65, "bond_order": 0.57, "charge": -0.62, "hydrogen_bonds_accepted": 0, "angle_from_the_leaving_atom": 107}, {"atoms": "Si2–F7", "group": "FH", "length_ang": 2.56, "bond_order": 0.1, "charge": -0.61, "hydrogen_bonds_accepted": 0, "angle_from_the_leaving_atom": 75}, {"atoms": "Si2–O10", "group": "OH₂", "length_ang": 1.78, "bond_order": 0.52, "charge": -0.7, "hydrogen_bonds_accepted": 0, "angle_from_the_leaving_atom": 153}], "other_changing_bonds": [{"atoms": "F6–H16", "length_ang": 1.171, "bond_order": 0.38}, {"atoms": "F7–H16", "length_ang": 1.116, "bond_order": 0.43}]}], "net_reaction": {"about": "That bond's reaction with the neutral reagent, between separate molecules in the continuum with no explicit water, each at 1 mol/L but for water, which is pure. Against eight measured equilibria, ωB97M-V's net reactions are 28 kJ/mol (109%) too favourable for the four in which HF replaces a borate's OH, and 6 (47%) off on average for the rest. Against the NBS tables (Wagman et al., J. Phys. Chem. Ref. Data 11, Suppl. 2, 1982), ωB97M-V in SMD hydrates a lone HF 14 kJ/mol (43%) too weakly, and a water 4 kJ/mol (16%) too strongly, which by itself makes the side with HF too high.", "smiles": "F + F[Si](F)(F)[SnH3] >> F[Si](F)(F)F + [SnH4]", "free_energy_at_25_C_kJ_per_mol": {"ωB97M-V": -107.1, "PBE0-D3(BJ)": -94.0, "r²SCAN-D4": -113.9, "LC-ωPBE-D3(BJ)": -97.9, "CCSD(T)": -111.3, "ωB97M-V in C-PCM": -114.9}, "energy_without_thermal_terms_by_ωB97M-V_kJ_per_mol": -98.9}, "other_saddles_or_held_points": {"about": "These are the structures' own B3LYP-D4 energies, with no thermal terms, above the reactants' complex. None is on the paths above.", "list": [{"between": ["the products' complex", "an intermediate with the bond broken and a new group on the centre"], "is_a_saddle": true, "energy_kJ_per_mol": -42.2, "changing_bonds_ang": ["Sn–H 1.98", "O–H 1.27"]}, {"between": ["intermediate 5", "an intermediate with the bond broken and a new group on the centre"], "is_a_saddle": true, "energy_kJ_per_mol": -20.6, "changing_bonds_ang": ["Si–F 3.19", "F–H 1.00", "O–H 1.45"]}]}, "starts_in_the_search": 7946, "doubts": ["Some of these results are doubtful; see the notes after them."], "series": ["MF₃–M′H₃, in which what changes is the elements M and M′", "SiF₃–SnH₃ with each etchant"], "structures_ang": {"the separate cluster": ["F 1.428 -1.895 -0.306", "Si 1.180 -0.327 -0.040", "F 2.034 0.405 -1.192", "F 2.000 -0.024 1.311", "Sn -1.304 0.361 0.045", "H -2.051 -0.319 -1.328", "H -1.344 2.065 0.016", "H -1.942 -0.267 1.495"], "the reactants' complex": ["F -0.779 0.459 -1.901", "Si -0.468 -1.019 -1.341", "F 0.612 -1.652 -2.362", "F -1.808 -1.811 -1.822", "Sn -0.090 -1.480 1.143", "F 1.633 0.257 -0.691", "F 1.228 2.358 0.156", "O -1.378 2.635 0.861", "O -2.790 0.285 0.481", "O 3.762 -1.312 -0.321", "H -1.374 -2.453 1.730", "H 1.377 -2.352 1.307", "H -0.005 -0.022 2.020", "H 1.424 1.387 -0.235", "H -0.436 2.548 0.589", "H -1.724 3.367 0.329", "H -2.302 1.137 0.580", "H -3.293 0.388 -0.340", "H 2.987 -0.716 -0.454", "H 3.424 -2.002 0.270"], "held point 1": ["F -3.753 -0.326 2.462", "Si -2.782 -0.421 1.177", "F -3.077 0.950 0.389", "F -3.465 -1.562 0.271", "Sn -0.317 -0.838 1.799", "F 1.060 -1.696 -1.988", "F -0.852 -0.561 -1.467", "O -0.425 2.051 -1.238", "O 2.371 2.115 -0.905", "O 3.006 -0.607 -0.507", "H 0.588 0.516 1.313", "H 0.186 -2.275 1.038", "H -0.279 -1.015 3.500", "H 0.119 -1.149 -1.735", "H -0.614 1.083 -1.313", "H -0.845 2.316 -0.407", "H 1.393 2.107 -1.009", "H 2.304 -1.051 -1.040", "H 2.776 -0.810 0.413", "H 2.608 1.173 -0.753"], "intermediate 1": ["F 1.371 0.880 -1.798", "Si 1.922 0.776 -0.160", "F 0.910 2.035 0.214", "F 3.397 1.314 -0.638", "Sn 1.284 -1.724 -0.044", "F -0.776 0.255 3.616", "F 2.437 0.718 1.462", "O -1.475 1.390 1.574", "O -2.378 -0.450 -0.164", "O -1.200 0.246 -2.537", "H 0.015 -2.014 1.082", "H 0.771 -2.386 -1.547", "H 2.617 -2.675 0.490", "H -1.057 0.716 2.766", "H -1.951 -1.272 0.124", "H -0.685 1.760 1.138", "H -1.955 -0.239 -1.035", "H -1.830 0.717 0.928", "H -0.268 0.462 -2.325", "H -1.147 -0.509 -3.144"], "saddle 1": ["F 0.188 1.333 -1.821", "Si 1.355 0.779 -0.746", "F 1.814 2.381 -0.476", "F 2.542 0.445 -1.849", "Sn 2.378 0.066 1.538", "F -0.416 1.326 0.771", "F 0.618 -0.770 -0.871", "O -2.329 -0.023 0.479", "O -0.946 -2.319 0.767", "O -2.301 0.186 -2.194", "H 3.968 -0.631 1.458", "H 2.554 1.358 2.679", "H 1.453 -1.127 2.389", "H -1.323 0.709 0.652", "H -0.541 -2.357 1.648", "H -1.972 -0.937 0.653", "H -0.265 -1.890 0.208", "H -2.468 0.016 -0.509", "H -1.417 0.609 -2.190", "H -2.895 0.844 -2.587"], "intermediate 2": ["F 0.167 1.133 -1.875", "Si 1.202 0.787 -0.551", "F 1.682 2.414 -0.478", "F 2.475 0.410 -1.609", "Sn 2.675 0.198 1.605", "F -0.132 1.159 0.540", "F 0.668 -0.862 -0.603", "O -2.399 -0.019 0.353", "O -1.267 -2.292 0.584", "O -2.365 0.270 -2.170", "H 4.323 -0.361 1.392", "H 2.938 1.466 2.788", "H 2.064 -1.067 2.656", "H -1.571 0.524 0.528", "H -1.057 -2.545 1.497", "H -2.075 -0.986 0.509", "H -0.437 -1.910 0.217", "H -2.520 0.078 -0.673", "H -1.444 0.621 -2.191", "H -2.925 0.981 -2.520"], "saddle 2": ["F 1.068 1.502 -1.042", "Si 1.981 1.576 0.368", "F 2.220 3.190 0.402", "F 3.307 1.120 -0.515", "Sn 1.320 -1.811 0.222", "F 0.534 1.530 1.223", "F 2.771 1.154 1.763", "O -1.586 -0.151 1.690", "O -2.801 0.041 -0.488", "O -0.911 -0.065 -2.125", "H -0.066 -2.345 1.265", "H 0.405 -2.267 -1.277", "H 2.084 -3.435 0.314", "H -0.841 0.482 1.606", "H -2.027 0.023 -1.212", "H -1.144 -1.028 1.646", "H -3.249 0.904 -0.543", "H -2.326 -0.025 0.456", "H -0.228 0.555 -1.793", "H -0.510 -0.948 -1.962"], "intermediate 3": ["F 0.443 1.887 1.160", "Si 0.076 2.580 -0.271", "F -0.325 4.152 -0.325", "F -1.563 2.192 -0.005", "Sn 2.493 -1.683 -0.156", "F 1.680 2.941 -0.532", "F 0.037 1.686 -1.637", "O -0.409 -0.715 2.182", "O -0.926 -1.062 -1.822", "O -2.094 -0.400 0.322", "H 1.216 -2.414 -1.229", "H 3.366 -3.266 -0.136", "H 1.539 -2.204 1.306", "H -0.004 0.171 2.169", "H -1.637 -0.741 -0.554", "H 0.312 -1.313 1.868", "H -0.557 -0.195 -2.072", "H -0.131 -1.608 -1.603", "H -1.426 -0.595 1.101", "H -2.088 0.587 0.233"], "saddle 3": ["F -0.212 2.089 -3.338", "Si 0.016 1.621 -1.797", "F 1.390 0.818 -1.407", "F -1.134 1.908 -0.684", "Sn 0.150 0.961 2.585", "F -0.717 0.135 -2.150", "F 0.759 3.070 -1.437", "O -0.194 -1.921 1.115", "O 1.834 -1.870 -0.636", "O -2.260 -1.447 -0.509", "H 1.198 2.157 1.837", "H -1.267 1.973 2.827", "H 0.800 1.041 4.220", "H -0.063 -0.799 1.710", "H 2.708 -1.922 -0.217", "H -0.998 -1.800 0.528", "H 1.767 -0.954 -0.965", "H 0.587 -1.953 0.488", "H -1.803 -0.884 -1.168", "H -2.560 -2.225 -1.004"], "the products' complex": ["F -2.526 0.282 -0.897", "Si -1.839 1.151 0.373", "F -0.958 2.014 1.523", "F -1.121 -0.300 0.951", "Sn 2.538 -0.212 1.556", "F -3.163 0.944 1.382", "F -2.451 2.589 -0.262", "O 0.235 -0.519 -2.459", "O -0.380 -2.398 -0.592", "O -0.320 1.374 -0.765", "H 4.185 -0.168 2.028", "H 1.543 -0.207 2.946", "H 2.252 -1.620 0.629", "H 2.209 1.179 0.608", "H 0.458 -2.709 -0.215", "H 0.025 -1.304 -1.890", "H -0.678 -1.692 0.022", "H -0.386 -0.564 -3.203", "H -0.137 0.651 -1.455", "H 0.512 1.509 -0.278"], "saddle 4": ["F 1.822 2.336 -0.195", "Si 1.070 1.082 0.570", "F 2.406 0.646 1.517", "F -0.418 1.288 -0.292", "Sn -0.110 2.082 2.656", "F 1.418 -0.170 -0.458", "F -0.305 -3.043 -0.302", "O -0.896 0.255 -2.756", "O -0.099 -1.125 1.678", "O -0.078 -2.277 -2.574", "H -1.727 1.512 2.883", "H -0.270 3.807 2.593", "H 0.682 1.773 4.162", "H -0.362 0.760 -3.388", "H -1.015 -0.954 1.946", "H -0.704 0.659 -1.881", "H -0.387 -1.329 -2.672", "H -0.221 -2.715 -1.270", "H -0.174 -1.786 0.958", "H -0.632 -2.801 -3.174"], "intermediate 4": ["F 0.938 2.205 1.554", "Si -0.105 1.248 0.620", "F -1.050 2.610 0.250", "F 0.946 -0.075 0.757", "Sn -1.546 0.519 2.709", "F -1.116 0.308 -0.442", "F 1.000 -2.590 -2.103", "O 0.921 1.719 -0.909", "O -0.962 -2.307 -0.736", "O 2.069 -0.087 -2.370", "H -0.733 0.483 4.253", "H -2.222 -1.091 2.646", "H -2.961 1.464 3.094", "H 3.008 -0.155 -2.138", "H 1.353 0.977 -1.457", "H 0.466 2.315 -1.526", "H -0.851 -2.719 0.136", "H 0.170 -2.492 -1.506", "H -1.036 -1.335 -0.564", "H 1.712 -0.997 -2.269"], "saddle 5": ["F -1.606 -0.339 2.885", "Si -0.126 -0.234 2.159", "F 0.810 -0.046 3.481", "F -0.387 1.357 1.797", "Sn -1.832 -0.701 -0.744", "F -0.047 -1.876 2.010", "F 1.751 1.949 -0.432", "O 1.201 -0.184 0.945", "O 1.636 -2.067 -0.721", "O -0.200 2.644 -1.628", "H -0.825 -1.811 -1.767", "H -1.716 0.602 -2.004", "H -3.352 -1.321 -1.465", "H 1.393 0.662 0.452", "H 1.397 -0.984 0.328", "H 0.898 2.261 -0.943", "H 0.764 -2.110 -1.175", "H 1.755 -2.942 -0.318", "H -0.718 3.279 -1.104", "H -0.796 1.861 -1.755"], "intermediate 5": ["F 1.823 -0.892 3.317", "Si 1.329 -0.716 1.778", "F 2.339 -1.244 0.619", "F 0.554 -2.194 1.816", "Sn 0.492 0.588 -2.447", "F 1.985 0.815 1.701", "F -2.261 -1.340 0.756", "O -0.193 0.000 1.433", "O -1.469 -2.142 -1.339", "O -0.635 2.325 0.739", "H 2.191 0.903 -1.973", "H -0.044 2.187 -1.778", "H 0.728 1.310 -4.074", "H -1.010 -0.554 1.243", "H -0.345 1.030 1.159", "H -2.186 -2.280 -1.981", "H -0.899 -1.419 -1.729", "H -1.947 -1.707 -0.187", "H -0.053 2.972 1.171", "H -0.400 2.357 -0.223"], "saddle 6": ["F 1.791 -0.893 3.270", "Si 1.228 -0.691 1.747", "F 2.191 -1.201 0.528", "F 0.506 -2.210 1.810", "Sn 0.236 0.581 -2.468", "F 1.953 0.830 1.682", "F -2.256 -1.166 0.852", "O -0.279 -0.010 1.471", "O -1.306 -2.075 -1.397", "O -0.648 2.521 0.806", "H 1.943 0.837 -2.122", "H -0.345 2.148 -1.873", "H 0.270 1.013 -4.178", "H -1.384 -0.659 1.164", "H -0.349 0.970 1.270", "H -1.715 -1.791 -0.528", "H -0.716 -1.098 -1.816", "H -0.624 -2.737 -1.178", "H 0.032 3.135 1.126", "H -0.525 2.498 -0.165"], "held point 2": ["F 1.168 0.286 1.180", "Si 0.525 -1.042 1.818", "F 1.385 -1.264 3.164", "F -0.912 -0.564 2.371", "Sn 0.463 -3.111 0.287", "F 1.342 2.918 -1.071", "F -0.466 3.471 0.208", "O 1.186 0.478 -2.119", "O -2.217 1.498 0.555", "O -1.178 -0.565 -1.047", "H -1.162 -3.597 0.136", "H 1.378 -4.323 1.080", "H 1.172 -2.704 -1.205", "H 1.139 0.582 -3.081", "H 1.260 1.399 -1.765", "H 0.440 3.196 -0.430", "H -1.562 0.175 -0.526", "H -1.567 2.238 0.458", "H -2.035 1.122 1.430", "H -0.359 -0.192 -1.443"], "saddle 7": ["F -0.195 2.068 3.442", "Si 0.366 1.322 2.114", "F -1.035 0.350 1.968", "F -0.147 2.136 0.790", "Sn -1.435 0.432 -2.605", "F 1.173 -0.029 2.562", "F 1.805 2.159 2.065", "O -1.623 -1.500 0.221", "O 0.649 -2.465 -0.040", "O 1.573 0.020 -0.307", "H 0.300 0.931 -2.528", "H -1.985 2.111 -2.886", "H -1.333 0.066 -4.353", "H -1.481 -0.795 0.911", "H 1.138 -1.599 -0.133", "H -0.671 -1.987 0.125", "H 0.970 -2.868 0.783", "H -1.754 -0.994 -0.649", "H 2.513 0.253 -0.355", "H 1.171 0.388 -1.123"], "saddle 8": ["F 1.908 -0.764 0.372", "Si 0.413 -1.174 -0.303", "F -1.174 -1.258 -0.874", "F 1.041 -2.174 -1.455", "Sn -0.186 -2.632 1.747", "F -2.297 1.723 0.714", "F -0.528 0.462 1.427", "O -1.552 1.749 -1.785", "O 2.215 2.252 -0.594", "O 0.512 0.376 -1.171", "H 0.646 -2.179 3.193", "H 0.170 -4.321 1.563", "H -1.864 -2.594 2.161", "H -2.195 1.284 -2.343", "H -1.964 1.794 -0.880", "H -1.397 1.074 1.088", "H 2.251 2.420 0.362", "H 1.214 1.061 -0.913", "H 3.128 2.029 -0.838", "H -0.340 0.872 -1.469"]}, "notes_on_the_results": {"doubts": ["The highest point of the climb is held point 1, and no saddle, so the barrier is only a rough one."]}, "run_times": ["search by a learned potential (OrbMol-v2) plus a model of solvation, 3 runs (12 to 20 atoms): 138 to 879 s each on 16 vCPUs (AMD EPYC).", "convergence of saddles, with the descents to their ends, by B3LYP-D4 in C-PCM water, in PySCF, 13 runs (20 atoms): 144 to 700 s each on 8 vCPUs (AMD EPYC, Intel Xeon).", "relaxation of the lowest candidates by B3LYP-D4 in C-PCM water, in PySCF, 11 runs (20 atoms): 38 to 482 s each on 8 vCPUs (AMD EPYC, Intel Xeon).", "vibrations by B3LYP-D4 in C-PCM water, in PySCF, 17 runs (20 atoms): 330 to 916 s each on 16 vCPUs (AMD EPYC, Intel Xeon).", "def2-TZVPD single points in PySCF, in four functionals in SMD water, and in ωB97M-V also in C-PCM and a vacuum, 26 runs (2 to 20 atoms): 11 to 701 s each on 4 vCPUs (AMD EPYC, Intel Xeon).", "search by a learned potential (OrbMol-v2) plus a model of solvation, 4 runs (2 to 8 atoms): 11 to 125 s each on 4 vCPUs (AMD EPYC, Intel Xeon).", "relaxation of the lowest candidates by B3LYP-D4 in C-PCM water, in PySCF, 8 runs (2 to 12 atoms): 12 to 202 s each on 4 vCPUs (AMD EPYC, Intel Xeon).", "vibrations by B3LYP-D4 in C-PCM water, in PySCF, 7 runs (2 to 12 atoms): 7 to 189 s each on 4 vCPUs (AMD EPYC, Intel Xeon)."]}